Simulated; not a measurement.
{"formula": "MgHgSe2", "space_group": "P-4m2", "property": "self-trapping of a carrier as a small polaron", "of": {"carrier": "electron"}, "method": {"name": "r²SCAN+rVV10 supercell at one k-point, searched from several distortions in PBEsol, with the carrier's self-interaction avoided by taking its energy from an orbital of the distorted, neutral cell and its forces from a run with a twentieth of it", "program": "VASP 6.6.1, with our DFT code for the permittivities", "known_error": "In 34 cases in oxides and halides, of which only three were free holes, it agreed with measurement on whether a carrier traps itself."}, "notes": ["A starting distortion around a single atom was calculated for Hg, and for no other element.", "The values leave out spin–orbit coupling.", "The remaining notes are on the crystal's structure and ground state.", "Without spin–orbit coupling, a narrow gap in r²SCAN+rVV10 of a compound of Sb, Te, Hg or Tl can be too wide as well as too narrow."], "caution": "Some of these results are doubtful; see the notes after them.", "values": {"trapping_energy_eV": 0.0}, "structure": {"cell": {"a": 4.298, "c": 5.941}, "sites": [["Mg", "1a", 0, 0, 0], ["Hg", "1c", 0.5, 0.5, 0.5], ["Se", "2g", 0, 0.5, 0.2355]], "relaxed_in": "r²SCAN+rVV10", "starting_structure": "a guess, made by putting other elements into a structure that a learned potential had relaxed, and scaling its cell"}, "ground_state": {"method": "r²SCAN+rVV10", "program": "our DFT code", "energy_above_hull_meV_per_atom": 37, "magnetic_order": "none"}, "notes_on_the_results": {"notes": ["The supercell has 48 atoms, and its images lie 11.3 Å apart. In that cell, at one mean-value k-point, away from Γ, VASP relaxed two starting distortions with PBEsol, in which none bound the electron, and then the likeliest of them with r²SCAN+rVV10. In r²SCAN+rVV10, at that k-point, the undistorted cell's lowest empty orbital is 59% on Se and 37% on Hg, counting only what lies within spheres about the atoms, which would miss much of it if it is s-like.", "No self-trapped electron was found. From the likeliest starting structure it spread too far to count as localised in both functionals, even when the forces that it exerts on the atoms were artificially increased. So the trapping energy is given as 0. A large polaron, wider than the cell, isn't ruled out.", "Another form of this crystal is 2 meV per atom lower, so this one may be unstable to a distortion that this supercell can't hold."]}, "run_times": {"this_property": ["Our DFT code, r²SCAN single point, 2 runs (4 atoms): 6 s (96 k-points) and 11 s (360 k-points) on 4 vCPUs (AMD EPYC).", "Our DFT code, r²SCAN single point with band energies, 2 runs (4 atoms, 96 k-points): 6 s (bands at 3 k-points) and 12 s (bands at 78 k-points) on 4 vCPUs (AMD EPYC).", "Our DFT code, r²SCAN DFPT Γ-point phonons, permittivity and Born charges with their ground state (4 atoms, 192 k-points, 800-point k-mesh for the density and further k-points of its own for the field's response): 79 s on 4 vCPUs (AMD EPYC).", "Our DFT code, r²SCAN DFPT Γ-point phonons with their ground state (4 atoms, 768 k-points): 23 s on 16 vCPUs (AMD EPYC).", "pydefect, finite-size charge corrections: 2 s on 4 vCPUs (AMD EPYC)."]}}